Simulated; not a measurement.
{"formula": "La6GaSi2", "space_group": "Immm", "property": "Bader charges", "method": {"name": "r²SCAN, with Bader's analysis of the density", "program": "our DFT code", "known_error": "In our tests on over 100 crystals, our DFT code's and VASP's mean charges of an element differed by 0.01 e in the median, and by about 0.3 e at most, in perchlorates, where our DFT code's match a calculation with all the electrons."}, "notes": ["Sites are numbered by element in the order of the structure's list, and are given only where an element's atoms differ by 0.05 e or more.", "A Bader charge is not an oxidation state: in a salt it's usually smaller, and in an alloy it also counts how the atoms share the space.", "Our own script averages the atoms' charges, and gives any maximum of the density on a bond between two like atoms of a non-metal or metalloid to those atoms.", "Electrons between the atoms, as in an electride, count as an atom's unless the density has a maximum there."], "structure": {"cell": {"a": 9.966, "b": 10.378, "c": 10.553}, "sites": [["La", "8l", 0, 0.1996, 0.2462], ["La", "8m", 0.2882, 0, 0.3241], ["La", "8n", 0.2643, 0.1768, 0], ["Ga", "2a", 0, 0, 0], ["Ga", "2c", 0.5, 0.5, 0], ["Si", "4g", 0, 0.3772, 0], ["Si", "4j", 0.5, 0, 0.1121]], "relaxed_in": "r²SCAN", "starting_structure": "a calculated one from the Alexandria database"}, "values": {"mean_charges_e": {"La": 0.84, "Ga": -1.91, "Si": -1.56}, "charges_of_unlike_sites_e": {"La1": 0.71, "La2": 0.93, "La3": 0.87, "Ga1": -1.81, "Ga2": -2.02}, "mean_basin_volumes_Å3": {"La": 29.6, "Ga": 38.0, "Si": 28.6}}, "ground_state": {"method": "r²SCAN", "program": "our DFT code", "energy_above_hull_meV_per_atom": 22, "magnetic_order": "none"}, "run_times": {"this_property": ["Our DFT code, r²SCAN single point with Bader charges (18 atoms, 192 k-points): 31 s on 16 vCPUs (AMD EPYC)."]}}